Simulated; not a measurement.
{"formula": "GaHfTa2N2", "space_group": "P6_3/mmc", "property": "plasma frequency and Fermi velocity", "method": {"name": "r²SCAN", "program": "The DFT code and BoltzTraP2 26.3.1", "known_error": "In our tests on 28 metals, its plasma frequencies missed the measured ones by 13% in the median and were mostly too high, most of all in the magnets Fe and FeSn, at 1.7 and 2.6 times the measured."}, "notes": ["BoltzTraP2 interpolated the bands from 5048 irreducible k-points. The sums over the Fermi surface are at 300 K, without spin–orbit coupling. The plasma frequency is Drude's, unscreened. All electrons are taken to have one mean free path λ, which isn't calculated. Correlations that make electrons heavier are left out."], "structure": {"cell": {"a": 3.081, "c": 19.124}, "sites": [["Ga", "2b", 0, 0, 0.25], ["Hf", "2a", 0, 0, 0], ["Ta", "4f", "1/3", "2/3", 0.1365], ["N", "4f", "1/3", "2/3", 0.5684]], "relaxed_in": "r²SCAN", "starting_structure": "a calculated one, made by putting other elements into a structure from the Materials Project or the Crystallography Open Database and relaxing it with the learned potential PET-OMat"}, "values": {"plasma_frequency_eV": 4.35, "rms_fermi_velocity_1e5_m_per_s": 4.93, "resistivity_times_mean_free_path_1e-16_ohm_m2": 13.7, "lowest_plasma_frequency_eV": 3.2, "highest_plasma_frequency_eV": 4.82, "resistivity_times_mean_free_path_along_best_axis_1e-16_ohm_m2": 11.6, "resistivity_times_mean_free_path_along_worst_axis_1e-16_ohm_m2": 21.7}, "ground_state": {"method": "r²SCAN", "program": "dft", "energy_above_hull_meV_per_atom": 120, "magnetic_order": "none"}, "notes_on_the_results": {"notes": ["The plasma frequency is 4.82 eV in the ab plane and 3.20 along c, with a root mean square of 4.35. On their own k-mesh, these sums have 0.39 states per eV and atom at the Fermi level.", "The resistivity times λ is 11.6 × 10⁻¹⁶ Ω m² in the ab plane and 21.7 along c, with a harmonic mean of 13.7."]}, "run_times": {"this_property": ["r²SCAN single point with band energies (12 atoms, 338 k-points, bands at 54 k-points): 17 s on 4 vCPUs (Intel Xeon).", "r²SCAN single point with band energies, 12 runs (12 atoms, 338 k-points): from 10 s (bands at 273 k-points) to 47 s (bands at 1,682 k-points) on 16 vCPUs, summing to 5.0 min.", "BoltzTraP2, band interpolation and Boltzmann transport, 5 runs (12 atoms, 8 bands): from 6 s (54 irreducible k-points) to 47 s (1,920 irreducible k-points) on 4 vCPUs (AMD EPYC), summing to 77 s.", "BoltzTraP2, band interpolation and Boltzmann transport (12 atoms, 8 bands, 5,048 irreducible k-points): 2.2 min on 32 vCPUs (Intel Xeon).", "Together these used 2.6 vCPU-hours."]}}